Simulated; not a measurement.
{"material": "amorphous SiO₂/largely crystalline HfO₂ with an oxide layer of 75% Ga and 25% Tl", "family": "dipole layers between amorphous silica and largely crystalline hafnia", "design": {"dopant": "Tl", "codopant": "Ga", "share": 75}, "added_cations_1e14_per_cm2": {"Ga": 5.44, "Tl": 1.81}, "method": "Learned potentials made this structure. NEP89 quenched the two films, and PET-MAD relaxed them, and then, with every mass set to 25 u, melted the middle of the stack at 5000 K, held it at 3200 K for 4.5 ps, cooled it to 1400 K in 9 ps and then to 100 K, and relaxed it. r²SCAN at 500 eV (PAW, Γ point, dipole correction) then relaxed it for up to 12 steps, towards 0.12 eV/Å. Atoms tagged 0 stayed where the potentials put them, and those tagged 2 moved as one body. The undoped stacks' and crystalline oxides' values were calculated beforehand in the DFT code, with the same PAW files. A threshold shift is the vacuum step of a blank, which is the same stack with a layer of HfO₂, less this stack's.", "check_against_measurements": "This method missed its check: for six elements, differences between mean shifts were 0.32 V off, where 0.25 was allowed and predicting no change gives 0.44. That supports a large change's direction, and not its size. The other quantities are unchecked. No measured shift was compared for Ga. No measured shift was compared for Tl.", "limits": "There is no silicon channel, gate metal or fixed charge, and the layer was put at the interface by hand. The potentials have no explicit long-range electrostatics. PET-MAD's energies favour large dipoles more than r²SCAN's do, so it probably exaggerates differences between layers. The slab's free faces can set its gap. The melt's height is fixed by an assumed volume for each oxide, which the added thickness mostly repeats.", "note": "This is one small glass. Its step scatters from glass to glass by 0.6 to 1.2 V, depending on the layer, so only the mean of many is a prediction. A state's shares are as the DFT code divides it among the atoms, and another division would give other shares.", "zero_of_the_shifts": "The blank only adds HfO₂ to HfO₂, which should shift nothing, yet its vacuum step lies 0.26 ± 0.05 V from that of the stack with no layer, for an unknown cause. So the zero of these shifts is unsure by about that much, and those from the blank were mostly more negative than the measured ones.", "threshold_shift_of_all_cells_V": {"mean": -0.435, "standard_error": 0.077, "cells": 125, "mean_from_the_stack_with_no_layer": -0.174}, "r2SCAN": {"vacuum_step_hafnia_less_silica_eV": -0.713, "slab_gap_eV": 3.508, "highest_filled_state_shares": {"O": 0.59, "Si": 0.02, "Hf": 0.01, "Ga": 0.01, "Tl": 0.37}, "lowest_empty_state_shares": {"O": 0.52, "Si": 0.03, "Hf": 0.14, "Ga": 0.21, "Tl": 0.11}, "threshold_shift_V": -0.913, "largest_force_left_eV_per_angstrom": 0.104, "dopants": {"Ga": {"effective_coordination_number": 4.18, "oxygen_bond_angstrom": 1.877, "share_of_its_oxygens_on_Si": 0.38, "share_of_its_oxygens_on_Hf": 0.71}, "Tl": {"effective_coordination_number": 3.5, "oxygen_bond_angstrom": 2.677, "share_of_its_oxygens_on_Si": 0.56, "share_of_its_oxygens_on_Hf": 0.44}}, "Si_O_Si_bridges": 43, "oxygens_on_one_Si": 10, "O_O_bonds": 0}, "structure_from_the_learned_potentials": {"cell_angstrom": [10.5, 10.5, 29.0], "elements": "O O O Si O Si Si Si O O O O O O Si O Si Si O O O O O O Si O Si O O Si Si Si O Si O O O Si Si O O O O O O O O Si O O O Si O Si O O O O O O Si O Si O Si O Si O Si O Si O O O O O O O Hf O O O O O O Hf Hf Hf O Hf O Hf O O Hf O O O O O O O O O O Hf O O Hf O O O O Hf O Hf Hf O O O O Hf O Hf O O Hf O O O Hf Hf O O Hf Hf Hf Hf O Hf Hf O O Hf O Ga O O Ga O Ga O Ga O O Ga O Ga Tl O Tl O", "tags": "101000111111111001111000110001010101111100111011101011100000001001110000112112112122122211111222121211211222112211112222212112211111212222212221111111111111111111", "positions_angstrom": [[6.334, 7.076, 11.676], [4.009, 0.845, 5.992], [2.854, 0.957, 13.343], [4.506, 9.771, 6.106], [3.148, 3.468, 6.459], [2.521, 4.906, 7.055], [2.693, 6.093, 9.648], [9.107, 2.993, 9.514], [2.882, 4.406, 19.889], [10.081, 5.639, 11.302], [2.468, 2.972, 14.842], [2.003, 8.96, 14.796], [1.824, 4.93, 10.316], [8.718, 7.163, 12.739], [5.631, 9.593, 13.739], [4.399, 2.02, 8.352], [7.486, 9.611, 6.298], [4.743, 1.174, 9.75], [5.058, 10.472, 12.484], [3.411, 0.723, 10.625], [6.785, 6.614, 14.377], [7.993, 0.663, 6.157], [10.472, 0.589, 6.541], [8.596, 8.468, 5.884], [7.192, 7.503, 13.004], [6.027, 4.952, 10.21], [9.773, 7.464, 6.439], [3.448, 8.718, 5.395], [9.188, 4.302, 8.569], [3.492, 0.076, 12.12], [3.411, 1.947, 7.054], [5.592, 3.827, 14.02], [0.634, 7.739, 5.55], [3.488, 1.68, 14.65], [2.069, 1.305, 7.712], [2.668, 9.164, 12.172], [0.692, 7.65, 12.781], [10.016, 7.171, 11.811], [0.624, 4.402, 11.225], [7.866, 3.082, 10.526], [2.666, 6.396, 6.347], [0.243, 10.16, 8.937], [9.997, 8.216, 10.573], [5.422, 2.342, 10.646], [1.249, 4.111, 12.687], [9.349, 5.873, 6.367], [7.141, 9.087, 13.311], [2.084, 8.216, 13.354], [1.775, 7.467, 9.418], [8.902, 1.745, 8.435], [5.674, 10.295, 9.691], [9.834, 4.478, 7.08], [3.911, 6.482, 10.653], [6.401, 3.564, 10.984], [10.412, 3.098, 10.521], [1.863, 9.152, 7.235], [10.144, 7.732, 8.016], [6.03, 9.548, 5.525], [9.42, 3.087, 6.275], [0.948, 4.583, 7.229], [9.185, 1.55, 6.835], [3.348, 5.159, 8.413], [5.52, 6.482, 10.411], [7.209, 9.273, 7.861], [2.166, 7.961, 6.121], [4.911, 2.383, 14.262], [0.39, 8.449, 9.242], [6.386, 3.832, 12.599], [1.078, 0.036, 7.597], [4.611, 9.432, 7.704], [5.838, 8.989, 8.659], [5.655, 7.423, 9.047], [0.425, 1.009, 19.851], [4.172, 7.261, 16.149], [1.516, 4.297, 23.552], [0.369, 4.227, 19.939], [8.111, 4.402, 19.391], [3.955, 0.788, 23.602], [9.575, 0.66, 18.251], [0.218, 7.942, 16.326], [1.552, 2.55, 21.596], [5.638, 7.799, 19.894], [1.515, 0.797, 23.549], [6.768, 7.791, 23.553], [5.334, 9.523, 18.005], [5.393, 4.291, 22.079], [0.145, 4.294, 22.077], [8.061, 6.04, 23.177], [6.021, 2.077, 17.732], [7.069, 2.45, 19.428], [0.286, 9.501, 18.285], [2.082, 7.084, 16.13], [5.358, 5.921, 18.153], [3.958, 4.29, 23.603], [5.393, 0.789, 22.08], [9.206, 0.793, 23.605], [9.211, 4.471, 15.98], [1.554, 9.542, 21.595], [0.375, 7.76, 19.946], [9.209, 4.292, 23.602], [0.133, 6.039, 18.097], [8.298, 9.564, 17.837], [9.524, 2.545, 21.787], [8.133, 7.738, 19.636], [6.481, 4.172, 15.304], [8.059, 9.54, 23.178], [9.529, 9.545, 21.789], [4.276, 2.54, 21.789], [6.904, 9.557, 19.444], [2.759, 6.147, 17.877], [6.803, 6.042, 21.594], [9.527, 6.042, 21.783], [2.662, 6.756, 13.941], [1.585, 6.048, 19.538], [2.961, 7.826, 19.778], [9.572, 4.297, 17.953], [8.058, 2.542, 23.18], [4.278, 9.539, 21.787], [6.804, 9.536, 21.596], [6.768, 4.294, 23.55], [1.517, 7.791, 23.546], [4.474, 0.868, 17.827], [1.554, 6.039, 21.59], [9.558, 7.817, 18.157], [8.135, 0.706, 19.773], [4.278, 6.04, 21.786], [0.142, 0.795, 22.079], [5.608, 0.799, 19.918], [5.604, 10.324, 15.134], [5.675, 4.113, 19.934], [1.845, 9.494, 19.496], [1.815, 2.659, 19.51], [9.209, 7.79, 23.599], [8.684, 2.435, 17.989], [0.145, 7.791, 22.074], [5.396, 7.789, 22.08], [2.809, 6.039, 23.175], [2.808, 2.541, 23.178], [3.958, 7.789, 23.603], [6.966, 6.071, 19.42], [2.809, 9.538, 23.177], [6.801, 2.54, 21.597], [6.765, 0.79, 23.55], [4.291, 7.725, 18.21], [4.364, 4.958, 13.938], [1.048, 9.684, 16.295], [2.563, 8.926, 17.479], [4.757, 8.234, 13.577], [7.696, 5.477, 15.762], [7.998, 6.328, 17.443], [4.318, 4.494, 18.723], [0.069, 0.689, 16.364], [2.177, 3.585, 16.564], [0.834, 3.104, 17.709], [3.402, 0.978, 16.095], [4.796, 6.736, 14.545], [3.498, 3.104, 17.784], [2.41, 4.778, 13.902], [7.361, 1.252, 15.566], [1.749, 5.142, 15.646], [10.089, 2.472, 14.416], [2.887, 0.802, 19.142]]}, "structure_after_r2SCAN": {"cell_angstrom": [10.5, 10.5, 29.0], "elements": "O O O Si O Si Si Si O O O O O O Si O Si Si O O O O O O Si O Si O O Si Si Si O Si O O O Si Si O O O O O O O O Si O O O Si O Si O O O O O O Si O Si O Si O Si O Si O Si O O O O O O O Hf O O O O O O Hf Hf Hf O Hf O Hf O O Hf O O O O O O O O O O Hf O O Hf O O O O Hf O Hf Hf O O O O Hf O Hf O O Hf O O O Hf Hf O O Hf Hf Hf Hf O Hf Hf O O Hf O Ga O O Ga O Ga O Ga O O Ga O Ga Tl O Tl O", "tags": "101000111111111001111000110001010101111100111011101011100000001001110000112112112122122211111222121211211222112211112222212112211111212222212221111111111111111111", "positions_angstrom": [[6.258, 7.022, 11.629], [4.009, 0.845, 5.992], [2.671, 0.919, 13.165], [4.506, 9.771, 6.106], [3.148, 3.468, 6.459], [2.521, 4.906, 7.055], [2.633, 6.092, 9.634], [9.051, 2.988, 9.499], [2.552, 4.333, 19.701], [9.908, 5.608, 11.152], [2.29, 2.928, 14.686], [1.759, 8.92, 14.629], [1.728, 4.94, 10.267], [8.609, 7.137, 12.704], [5.447, 9.534, 13.642], [4.399, 2.02, 8.352], [7.486, 9.611, 6.298], [4.706, 1.144, 9.73], [4.9, 10.402, 12.369], [3.324, 0.661, 10.489], [6.6, 6.569, 14.298], [7.993, 0.663, 6.157], [10.472, 0.589, 6.541], [8.596, 8.468, 5.884], [7.076, 7.458, 12.962], [5.928, 4.912, 10.144], [9.773, 7.464, 6.439], [3.448, 8.718, 5.395], [9.188, 4.302, 8.569], [3.341, 0.016, 11.985], [3.411, 1.947, 7.054], [5.397, 3.776, 13.916], [0.634, 7.739, 5.55], [3.284, 1.624, 14.491], [2.069, 1.305, 7.712], [2.504, 9.112, 12.018], [0.591, 7.528, 12.631], [9.862, 7.123, 11.716], [0.502, 4.406, 11.145], [7.784, 3.082, 10.474], [2.666, 6.396, 6.347], [0.243, 10.16, 8.937], [9.867, 8.217, 10.518], [5.344, 2.3, 10.666], [1.059, 4.121, 12.617], [9.349, 5.873, 6.367], [6.972, 9.037, 13.259], [1.945, 8.162, 13.213], [1.731, 7.477, 9.426], [8.902, 1.745, 8.435], [5.675, 10.294, 9.681], [9.834, 4.478, 7.08], [3.852, 6.475, 10.631], [6.315, 3.542, 10.943], [10.349, 3.057, 10.491], [1.863, 9.152, 7.235], [10.144, 7.732, 8.016], [6.03, 9.548, 5.525], [9.42, 3.087, 6.275], [0.948, 4.583, 7.229], [9.185, 1.55, 6.835], [3.348, 5.159, 8.413], [5.454, 6.448, 10.367], [7.209, 9.273, 7.861], [2.166, 7.961, 6.121], [4.707, 2.328, 14.086], [0.35, 8.459, 9.254], [6.284, 3.824, 12.551], [1.078, 0.036, 7.597], [4.611, 9.432, 7.704], [5.838, 8.989, 8.659], [5.655, 7.423, 9.047], [0.091, 0.94, 19.661], [3.9, 7.225, 16.009], [1.167, 4.227, 23.355], [0.033, 4.148, 19.734], [7.792, 4.346, 19.199], [3.606, 0.718, 23.405], [9.249, 0.583, 18.068], [-0.068, 7.886, 16.131], [1.202, 2.48, 21.399], [5.315, 7.73, 19.711], [1.166, 0.726, 23.352], [6.418, 7.721, 23.356], [5.014, 9.452, 17.839], [5.043, 4.221, 21.882], [-0.205, 4.223, 21.88], [7.712, 5.97, 22.98], [5.737, 1.992, 17.536], [6.756, 2.39, 19.238], [-0.05, 9.434, 18.1], [1.797, 7.026, 15.969], [5.038, 5.855, 17.984], [3.608, 4.22, 23.406], [5.043, 0.719, 21.883], [8.856, 0.722, 23.408], [8.967, 4.408, 15.82], [1.204, 9.471, 21.398], [0.04, 7.692, 19.749], [8.859, 4.222, 23.406], [-0.187, 5.977, 17.912], [7.966, 9.501, 17.642], [9.175, 2.474, 21.59], [7.812, 7.684, 19.456], [6.223, 4.113, 15.237], [7.71, 9.469, 22.981], [9.18, 9.475, 21.592], [3.927, 2.469, 21.592], [6.588, 9.487, 19.251], [2.452, 6.088, 17.707], [6.453, 5.972, 21.397], [9.178, 5.972, 21.586], [2.509, 6.709, 13.826], [1.259, 5.984, 19.35], [2.627, 7.764, 19.608], [9.294, 4.204, 17.804], [7.709, 2.471, 22.983], [3.928, 9.468, 21.59], [6.454, 9.466, 21.399], [6.418, 4.224, 23.353], [1.168, 7.72, 23.349], [4.179, 0.801, 17.669], [1.204, 5.968, 21.394], [9.234, 7.748, 17.97], [7.808, 0.636, 19.586], [3.928, 5.969, 21.59], [-0.208, 0.725, 21.882], [5.271, 0.746, 19.718], [5.377, 10.286, 15.018], [5.348, 4.036, 19.742], [1.507, 9.426, 19.31], [1.51, 2.573, 19.332], [8.86, 7.72, 23.402], [8.381, 2.37, 17.824], [-0.205, 7.721, 21.878], [5.046, 7.719, 21.883], [2.459, 5.969, 22.978], [2.458, 2.471, 22.981], [3.608, 7.719, 23.406], [6.651, 6.008, 19.236], [2.46, 9.468, 22.98], [6.452, 2.47, 21.4], [6.415, 0.72, 23.353], [3.98, 7.664, 18.058], [4.188, 4.911, 13.794], [0.759, 9.623, 16.1], [2.232, 8.852, 17.307], [4.562, 8.187, 13.463], [7.46, 5.414, 15.627], [7.69, 6.296, 17.273], [3.993, 4.433, 18.542], [-0.23, 0.62, 16.176], [1.896, 3.503, 16.396], [0.547, 3.016, 17.526], [3.145, 0.892, 15.911], [4.588, 6.693, 14.435], [3.208, 3.013, 17.621], [2.249, 4.742, 13.802], [7.113, 1.241, 15.419], [1.502, 5.078, 15.5], [9.858, 2.389, 14.215], [2.557, 0.727, 18.96]]}, "run_times": ["melt and quench of 2 cells with the learned potential PET-MAD, 64 runs (162 atoms): 3,101 to 7,456 s each on 4 vCPUs (AMD EPYC, Intel Xeon).", "r²SCAN relaxation, 126 runs (162 atoms): 112 to 1,014 s each on 16 vCPUs (AMD EPYC, Intel Xeon).", "HSE06 single point, 4 runs (162 atoms): 435 to 557 s each on 16 vCPUs (AMD EPYC)."]}